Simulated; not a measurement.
{"title": "A matched pair for the selective deposition of HfO₂: Hf(OtBu)₄, with no inhibitor, on Cu(111) and on bare HfO₂", "precursor": "Hf(OtBu)₄ [tetrakis(tert-butoxo)hafnium]", "series": ["Selective deposition: each precursor, with no inhibitor, on two surfaces. The first is bare Cu(111), and the second is bare amorphous HfO₂", "Selective deposition: Hf(OtBu)₄ [tetrakis(tert-butoxo)hafnium], with no inhibitor, on two surfaces. The first is bare Cu(111), and the second is each member in turn"], "method": "Plane-wave PAW DFT, on periodic slabs. Learned potentials quenched any glass and proposed the poses and paths, and r²SCAN+rVV10 refined the lowest, so it gives the structures, bond lengths and charges. The other functionals' energies are single points on those structures, with hybrids only where the slab has a gap. A lower pose or path may exist, and only a few sorts of first reaction were searched.", "known_errors": "Such calculations failed our test of whether they predict a measured selectivity. A kinetic rule, which we fixed beforehand, turned their energies into a call of growth on one surface, on the other, or with no selectivity. It was right for 22 of 50 published cases (44%), where always saying “no selectivity” is right for 25. Of the 25 selective cases it got 6 and had 3 backwards, and it called 9 of the other 25 selective. Where all the functionals agreed it was right for 19 of 38. On 24 further cases it got 11, as does that same guess. This tests the slabs, the energies and that rule together, and says nothing of any one energy's accuracy. The simpler comparisons of rates that are given here weren't tested themselves, and neither they nor the methods' agreement should be read as a forecast of whether or where a film grows. Each surface is one small, ideal patch, which is taken to stay as it is. A rate is that of the most reactive site that was found, however scarce, so a face with few such sites can seem as reactive as one with many. Steps, grain boundaries, dirt, later reactions, the precursor's decomposition in the gas and the growth of nuclei are left out, so a ratio of first steps' rates isn't a film's selectivity. This method's transition states missed our check against measurements: r²SCAN+rVV10 put 18 of 19, mostly of small molecules on silicon and metals, lower against the gas than experiments do, and was off by 0.38 eV on average (76% of their mean size, or 3.7 decades in a rate at 250 °C), and rev-vdW-DF2 by 0.30 eV (59%). A second check judged r²SCAN+rVV10's mean errors by pass marks that we fixed beforehand. Its measurements are mostly of small molecules, and its desorptions mostly of weakly bound ones, near 200 K. The 55 free-energy barriers to desorption from metals were 22% off, mostly too high, which passes, but is no better than guessing one value for all (rev-vdW-DF2 was 30% off, mostly too low, and misses). Without Au and Ag r²SCAN+rVV10's error is 32%, which would miss. The 31 on bare oxides and graphite were 18% off, which passes (rev-vdW-DF2 was 29% off, and misses). The 20 prefactors of desorption were 1.5 decades off, mostly too high, which only just passes, but is no better than guessing one value for all. The 16 free-energy barriers to a first reaction on metals were 26% off, mostly too low, which misses (rev-vdW-DF2 was 26% off, mostly too low, and misses). The 14 free-energy barriers to a layer's decomposition on metals were 51% off, mostly too high, which misses, and is no better than guessing one value for all (rev-vdW-DF2 was 50% off, and misses). The worst was four times too high, in a perfect layer that left its fragments no free site, and 3 more layers gave no value. The 10 chances that a precursor reacts at a collision were 4.2 decades off, too high in 8, which misses, and is no better than guessing one value for all (rev-vdW-DF2 was 4.0 decades off, too high in 8, and misses). About half of those references are our estimates from the dose that saturates a face, whereas the calculation is for its best site. The 12 chances that H₂ or CH₄ reacts at a collision with a metal were 1.6 decades off, too high in 12, which passes (rev-vdW-DF2 was 1.0 decades off, too high in 10, and passes). The 43 full layers' densities were 27% off, which misses. On metals the outcome was right for 42 of 43 molecules that react on heating, and 18 of 27 that leave whole, which misses. Another 5 of its slowest cases hadn't ended. No rate was checked for a precursor of Mo, Ru or Hf, on a native oxide, or for any precursor on a layer.", "definitions": "Energies are electronic ones, in eV, with no zero-point term. A binding energy, a top and a reaction energy count from the surface and the molecule apart, and are negative where they lie lower. A reaction's top is its highest saddle, or what stands in for one, and its products may lie higher still. Its barrier is that top above the whole molecule's bound state, as it's given. No barrier was searched between that state and the gas or a path's start, so the desorption barrier is taken as the binding's size. A reaction's values are those of the site where its path was followed, and its product may lie lower at another. A table of the fastest reaction's rates takes each method's own fastest at each temperature. A star marks what is bound to the surface, and ·H a molecule or ligand that has taken up a hydrogen.", "rates": {"about": "Rates are by transition-state theory, from each named method's energies on r²SCAN+rVV10's structures, with a value for each temperature. The spread is the range of the methods' logarithms. rev-vdW-DF2 and optB88-vdW are close kin, so their agreement shows little. Gases are ideal, with their translation, rigid rotation, symmetry number and spin. Calculated vibrations are r²SCAN+rVV10's harmonic ones, of the whole molecule and of the surface's light atoms that it engages. A small imaginary one counts as real, and any under 50 cm⁻¹ is raised to that. Every site is taken to cover 0.2 nm², to match the calculated one, to ignore its neighbours and to trap each molecule that strikes it while it's empty. Desorption follows from that by detailed balance. “At once” marks a constant over kT/h, about 10¹³ s⁻¹, where this theory fails and no spread is given. A reaction's rate is how fast an unreacted site is converted for good, if that were its only reaction. A product can fall back until its by-product leaves, or until a further step uses it up, which is assumed to take a second. Only the time that a site spends unreacted is counted, so a rate can exceed that step's. An H atom that splits off an arriving molecule on a metal is assumed not to return. The rate includes the wait for a molecule, so it can't exceed the collisions, and methods that all reach that limit may still differ on the barrier. Tunnelling, other conformers and a weakly bound molecule's free gliding are left out, so the spread isn't the whole error. These are single steps on an ideal face, and not rates of growth.", "celsius": [150, 250, 350], "pressures_Pa": {"precursor": 10}}, "surfaces": {"Cu(111)": {"is": "bare Cu(111)", "work_function_eV": {"r²SCAN+rVV10": 4.94}}, "bare HfO₂": {"is": "bare amorphous HfO₂", "note": "This is one patch of 1.2 nm² of one glass, whose sites differ from each other and from other patches'.", "slab's_band_edges_from_the_vacuum_eV": {"r²SCAN+rVV10": {"highest_filled": -7.09, "lowest_empty": -2.8}, "HSE06-D3(BJ)": {"highest_filled": -7.79, "lowest_empty": -2.43}}}}, "precursor_on_the_clean_surfaces": {"Cu(111)": {"cell": "1.48 nm², 108 atoms before the gas, 3×3 k-points and 540 eV", "whole_molecule": {"held_by": "4 bonds between its Hf and the face's Cu and 2 bonds between its O and the face's Cu", "shortest_distances_Å": {"its Hf to the face's Cu": 2.94, "its O to the face's Cu": 2.05}, "its_most_stretched_bond": "Hf–O, by 10%", "bader_charge_of_the_bound_molecule_e": -0.1, "binding_energy_eV": {"r²SCAN+rVV10": -1.62, "rev-vdW-DF2": -0.87, "optB88-vdW": -1.29, "spread": "0.75 eV (46%)"}, "vibrations": "calculated", "desorption": {"log10_prefactor_per_second_at_250_C": 22.0, "log10_rate_constant_per_second": {"r²SCAN+rVV10": [2.8, 6.5, 8.9], "rev-vdW-DF2": [11.7, "at once", "at once"], "optB88-vdW": [6.7, 9.7, 11.6], "spread": [8.9, null, null]}}}, "fastest_reaction_by_r²SCAN+rVV10_at_250_C": {"equation": "Hf(OtBu)₄ → Hf(OtBu)₃* + OtBu*", "doubts": ["Some of these results are doubtful; see the notes after them."], "sort": "scission of its Hf–OtBu bond", "lengths_at_its_top_Å": {"Hf–O, parting": 3.09}, "bader_charge_of_the_gas's_atoms_at_its_end_e": -0.12, "barrier_eV": {"r²SCAN+rVV10": 0.59, "rev-vdW-DF2": 0.52, "optB88-vdW": 0.53, "spread": "0.07 eV (12%)"}, "top_eV": {"r²SCAN+rVV10": -1.03, "rev-vdW-DF2": -0.35, "optB88-vdW": -0.76, "spread": "0.68 eV (66%)"}, "reaction_energy_eV": {"r²SCAN+rVV10": -1.97, "rev-vdW-DF2": -1.26, "optB88-vdW": -1.66, "spread": "0.71 eV (36%)"}, "vibrations": "calculated", "log10_prefactor_per_second_at_250_C": 13.8, "notes_on_the_results": {"doubts": ["By r²SCAN+rVV10 at 250 °C its product mostly falls back, so its rate rests on the assumed further step, and would be higher if that is quicker, as when its parts move apart on the metal or one of them desorbs.", "On its path the molecule comes near its periodic image, so the values include that contact.", "Its reaction energy is that of a lower form of the product, to which no way was calculated."]}}, "log10_rate_of_the_fastest_reaction_per_site_per_second": {"r²SCAN+rVV10": [4.1, 3.0, 0.1], "rev-vdW-DF2": [-1.0, -3.8, -5.7], "optB88-vdW": [3.6, 0.0, -2.5], "spread": [5.1, 6.8, 5.8]}, "other_reactions": [{"equation": "Hf(OtBu)₄ → C₁₆H₃₅HfO₄* + H*, by C–H scission", "doubts": ["Some of these results are doubtful; see the notes after them."], "r²SCAN+rVV10": {"top_eV": -0.35, "reaction_energy_eV": -1.03}, "notes_on_the_results": {"doubts": ["Its reaction energy is that of a lower form of the product, to which no way was calculated."]}}]}, "bare HfO₂": {"cell": "1.19 nm², 93 atoms before the gas, 1×1 k-points and 540 eV", "doubts": ["Some of these results are doubtful; see the notes after them."], "whole_molecule": {"held_by": "1 bond between its Hf and the face's O and 2 bonds between its O and the face's Hf", "shortest_distances_Å": {"its Hf to the face's O": 1.96, "its O to the face's Hf": 2.18}, "its_most_stretched_bond": "Hf–O, by 18%", "bader_charge_of_the_bound_molecule_e": -0.03, "binding_energy_eV": {"r²SCAN+rVV10": -3.72, "rev-vdW-DF2": -2.98, "optB88-vdW": -3.67, "HSE06-D3(BJ)": -3.89, "ωB97M-V": -4.06, "spread": "1.08 eV (29%)"}, "vibrations": "calculated", "desorption": {"log10_prefactor_per_second_at_250_C": 23.9, "log10_rate_constant_per_second": {"r²SCAN+rVV10": [-19.1, -10.9, -5.3], "rev-vdW-DF2": [-10.3, -3.7, 0.7], "optB88-vdW": [-18.5, -10.4, -4.9], "HSE06-D3(BJ)": [-21.1, -12.5, -6.7], "ωB97M-V": [-23.2, -14.2, -8.1], "spread": [12.9, 10.5, 8.8]}}}, "fastest_reaction_by_r²SCAN+rVV10_at_250_C": {"equation": "Hf(OtBu)₄ → Hf(OtBu)₃* + OtBu* (one of its paths)", "doubts": ["Some of these results are doubtful; see the notes after them."], "sort": "scission of its Hf–OtBu bond", "lengths_at_its_top_Å": {"Hf–O, parting": 2.11, "Hf–O, forming": 2.07, "O–Hf, forming": 2.94}, "bader_charge_of_the_gas's_atoms_at_its_end_e": -0.04, "barrier_eV": {"r²SCAN+rVV10": 1.04, "rev-vdW-DF2": 0.96, "optB88-vdW": 1.04, "HSE06-D3(BJ)": 1.11, "ωB97M-V": 1.04, "spread": "0.15 eV (14%)"}, "top_eV": {"r²SCAN+rVV10": -2.68, "rev-vdW-DF2": -2.02, "optB88-vdW": -2.63, "HSE06-D3(BJ)": -2.78, "ωB97M-V": -3.03, "spread": "1.01 eV (38%)"}, "reaction_energy_eV": {"r²SCAN+rVV10": -4.2, "rev-vdW-DF2": -3.37, "optB88-vdW": -3.99, "HSE06-D3(BJ)": -4.36, "ωB97M-V": -4.55, "spread": "1.18 eV (28%)"}, "vibrations": "calculated", "log10_prefactor_per_second_at_250_C": 12.5, "notes_on_the_results": {"doubts": ["On its path the molecule comes near its periodic image, so the values include that contact."]}}, "log10_rate_of_the_fastest_reaction_per_site_per_second": {"r²SCAN+rVV10": [0.8, 2.3, 3.4], "rev-vdW-DF2": [1.5, 3.0, 3.0], "optB88-vdW": [1.2, 2.3, 2.5], "HSE06-D3(BJ)": [1.6, 1.7, 3.2], "ωB97M-V": [0.4, 2.4, 3.5], "spread": [1.2, 1.3, 1.0]}, "other_reactions": [{"equation": "Hf(OtBu)₄ → Hf(OtBu)₃* + OtBu* (one of its paths)", "doubts": ["Some of these results are doubtful; see the notes after them."], "r²SCAN+rVV10": {"top_eV": -3.25, "reaction_energy_eV": -3.72}, "notes_on_the_results": {"doubts": ["At 250 °C its product mostly falls back.", "On its path the molecule comes near its periodic image, so the values include that contact."]}}], "notes_on_the_results": {"doubts": ["The bound molecule comes within 2.3 Å of its periodic image, so its energy includes that contact."]}}}, "comparison": {"about": "These are calculated steps on ideal slabs, and no forecast of whether or where a film grows, even where the methods agree. A rule that we built on such steps called 22 of 50 published cases of selective deposition rightly (44%), where always saying “no selectivity” gets 25. What follows comes from the same states as the rates above. The precursor's uptake is how often an empty site gains it for at least a second. Where the bound molecule stays that long, every collision is assumed to count, less any that a calculated saddle before that state turns back. Otherwise it's the collisions times the chance of its likeliest reaction that leaves its central atom there. It has a range where a product can fall back or carry that atom off, or where the whole molecule, if it ignored its neighbours, would fill most sites but leaves within a second, as the further step that uses that state up takes a second or no time. Where r²SCAN+rVV10 has a by-product leave within that second, its calculated exit is the further step, and gives no range.", "log10_of_the_precursor's_uptake_on_Cu(111)_over_that_on_bare HfO₂": {"r²SCAN+rVV10": [0.0, -1.0, "-3.9 to -0.2"], "rev-vdW-DF2": [-5.1, "-7.8 to -4.9", "-9.7 to -5.4"], "optB88-vdW": [-0.5, "-4.0 to -1.0", "-6.5 to -2.1"], "spread": [5.1, 6.8, 5.8]}, "at_250_C": "By r²SCAN+rVV10, on Cu(111) the precursor is taken up by reacting (Hf(OtBu)₄ → Hf(OtBu)₃* + OtBu*), at about 10^3 s⁻¹. On bare HfO₂ the precursor binds by 3.7 eV and stays, and is assumed to be taken up at every collision, which is an upper limit, as any barrier on its way in is left out. Its calculated uptake is at least tenfold faster on bare HfO₂ by all 3 methods. It's over 1 s⁻¹ on both by r²SCAN+rVV10 and optB88-vdW."}, "run_times": {"about": "Measured hours of all the calculations that this pair draws on, most of which other records share. A card is a GPU.", "programs": ["dft", "dft", "PET-MAD-S 1.6.0", "dft-python", "simple-dftd3 1.7"], "r²SCAN+rVV10": {"core_hours": 2590.04}, "rev-vdW-DF2": {"core_hours": 99.41}, "optB88-vdW": {"core_hours": 131.14}, "HSE06-D3(BJ)": {"core_hours": 26.47}, "ωB97M-V": {"core_hours": 98.62, "card_hours": 0.01}, "searches, and other runs": {"core_hours": 310.8, "card_hours": 0.06}}}